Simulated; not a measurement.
{"formula": "ZrTa2Mn3", "space_group": "P4/mmm", "property": "plasma frequency and Fermi velocity", "method": {"name": "r²SCAN", "program": "The DFT code and BoltzTraP2 26.3.1", "known_error": "In our tests on 28 metals, its plasma frequencies missed the measured ones by 13% in the median and were mostly too high, most of all in the magnets Fe and FeSn, at 1.7 and 2.6 times the measured."}, "notes": ["BoltzTraP2 interpolated the bands from 216 irreducible k-points. The sums over the Fermi surface are at 300 K, without spin–orbit coupling. The plasma frequency is Drude's, unscreened. All electrons are taken to have one mean free path λ, which isn't calculated. Correlations that make electrons heavier are left out.", "These are the figures of the magnetic order that is given, and can change much with that order."], "caution": "The crystal's structure or ground state is in some doubt; see the notes after the results.", "values": {"plasma_frequency_eV": 4.47, "rms_fermi_velocity_1e5_m_per_s": 4.35, "resistivity_times_mean_free_path_1e-16_ohm_m2": 12.8, "lowest_plasma_frequency_eV": 4.0, "highest_plasma_frequency_eV": 4.7, "resistivity_times_mean_free_path_along_best_axis_1e-16_ohm_m2": 12.0, "resistivity_times_mean_free_path_along_worst_axis_1e-16_ohm_m2": 14.6, "spin_polarisation_of_current_percent": -1}, "structure": {"cell": {"a": 3.079, "c": 9.31}, "sites": [["Zr", "1a", 0, 0, 0], ["Ta", "2g", 0, 0, 0.336], ["Mn", "1d", 0.5, 0.5, 0.5], ["Mn", "2h", 0.5, 0.5, 0.1796]], "relaxed_in": "r²SCAN", "starting_structure": "a calculated one from the Alexandria database"}, "ground_state": {"method": "r²SCAN", "program": "dft", "energy_above_hull_meV_per_atom": 102, "magnetic_order": "ferromagnetic", "kind_of_order_is_decided_in_this_method": false}, "notes_on_the_results": {"notes": ["The plasma frequency is 4.70 eV in the ab plane and 4.00 along c, with a root mean square of 4.47.", "The resistivity times λ is 12.0 × 10⁻¹⁶ Ω m² in the ab plane and 14.6 along c, with a harmonic mean of 12.8.", "The mean plasma frequency is 3.14 eV for the majority spin and 3.19 eV for the minority spin, which add in squares. In these sums the two spins have 0.12 and 0.47 states per eV and atom, with root-mean-square velocities of 6.70 and 3.48 × 10⁵ m/s. With one relaxation time, the current's spin polarisation is 1%, in favour of the minority spin.", "The remaining notes are on the crystal's structure and ground state.", "The magnetic order is undecided, since the lowest states are too close to rank with confidence. DFT often gives a metal weak moments that the real one lacks, so this one's may not be real."]}, "run_times": {"this_property": ["r²SCAN single point with band energies (6 atoms, 1,024 k-points, bands at 98 k-points, spin-polarised): 28 s on 4 vCPUs (AMD EPYC).", "r²SCAN single point with band energies, 2 runs (6 atoms, 1,024 k-points, spin-polarised): 14 s (bands at 320 k-points) and 15 s (bands at 216 k-points) on 16 vCPUs (AMD EPYC).", "BoltzTraP2, band interpolation and Boltzmann transport, 2 runs (6 atoms, 13 bands): 9 s (98 irreducible k-points) and 9 s (216 irreducible k-points) on 4 vCPUs (Intel Xeon).", "Together these used 11 vCPU-minutes."]}}